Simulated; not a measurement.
{"material": "amorphous SiO₂/largely crystalline HfO₂ with an oxide layer of 50% Lu and 50% V", "family": "dipole layers between amorphous silica and largely crystalline hafnia", "design": {"dopant": "V", "codopant": "Lu", "share": 50}, "added_cations_1e14_per_cm2": {"Lu": 3.63, "V": 3.63}, "method": "Learned potentials made this structure. NEP89 quenched the two films, and PET-MAD relaxed them, and then, with every mass set to 25 u, melted the middle of the stack at 5000 K, held it at 3200 K for 4.5 ps, cooled it to 1400 K in 9 ps and then to 100 K, and relaxed it. r²SCAN at 500 eV (PAW, Γ point, dipole correction) then relaxed it for up to 12 steps, towards 0.12 eV/Å. Atoms tagged 0 stayed where the potentials put them, and those tagged 2 moved as one body. The undoped stacks' and crystalline oxides' values were calculated beforehand in the DFT code, with the same PAW files. A threshold shift is the vacuum step of a blank, which is the same stack with a layer of HfO₂, less this stack's.", "check_against_measurements": "This method missed its check: for six elements, differences between mean shifts were 0.32 V off, where 0.25 was allowed and predicting no change gives 0.44. That supports a large change's direction, and not its size. The other quantities are unchecked. No measured shift was compared for Lu. No measured shift was compared for V.", "limits": "There is no silicon channel, gate metal or fixed charge, and the layer was put at the interface by hand. The potentials have no explicit long-range electrostatics. PET-MAD's energies favour large dipoles more than r²SCAN's do, so it probably exaggerates differences between layers. The slab's free faces can set its gap. The melt's height is fixed by an assumed volume for each oxide, which the added thickness mostly repeats.", "note": "This is one small glass. Its step scatters from glass to glass by 0.6 to 1.2 V, depending on the layer, so only the mean of many is a prediction. A state's shares are as the DFT code divides it among the atoms, and another division would give other shares.", "zero_of_the_shifts": "The blank only adds HfO₂ to HfO₂, which should shift nothing, yet its vacuum step lies 0.26 ± 0.05 V from that of the stack with no layer, for an unknown cause. So the zero of these shifts is unsure by about that much, and those from the blank were mostly more negative than the measured ones. This layer's mean shift is negative from the blank and positive from the stack with no layer, so the calculation doesn't show which way it moves a threshold.", "threshold_shift_of_all_cells_V": {"mean": -0.132, "standard_error": 0.076, "cells": 128, "mean_from_the_stack_with_no_layer": 0.132}, "r2SCAN": {"vacuum_step_hafnia_less_silica_eV": -0.804, "slab_gap_eV": 2.715, "highest_filled_state_shares": {"O": 0.89, "Si": 0.04, "Hf": 0.0, "Lu": 0.06, "V": 0.0}, "lowest_empty_state_shares": {"O": 0.27, "Si": 0.01, "Hf": 0.03, "Lu": 0.01, "V": 0.7}, "threshold_shift_V": -0.745, "largest_force_left_eV_per_angstrom": 0.059, "dopants": {"Lu": {"effective_coordination_number": 5.26, "oxygen_bond_angstrom": 2.218, "share_of_its_oxygens_on_Si": 0.33, "share_of_its_oxygens_on_Hf": 0.48}, "V": {"effective_coordination_number": 3.85, "oxygen_bond_angstrom": 1.711, "share_of_its_oxygens_on_Si": 0.31, "share_of_its_oxygens_on_Hf": 0.31}}, "Si_O_Si_bridges": 42, "oxygens_on_one_Si": 11, "O_O_bonds": 0}, "structure_from_the_learned_potentials": {"cell_angstrom": [10.5, 10.5, 30.0], "elements": "O O Si O O O O O O O Si O O O Si Si O O Si Si O O Si Si O O Si O Si Si O Si Si Si Si Si O Si Si O Si O Si O O O O O Si O O O O O O Si O O O O O O O Si O O Si O O O O O Hf O O Hf O O O O O Hf Hf Hf O Hf O O O O Hf O O O Hf O O Hf Hf O O O O O O O Hf O O O Hf Hf Hf O O O O O O O O Hf O O O Hf Hf Hf O Hf O Hf O O Hf O O O O Hf Hf Hf O O Lu O O Lu O O O O Lu O O V V O Lu O O V O O V O O O", "tags": "010111010010110100001001011111000111000000000101000011110111110111111000211212212211112222212211112211211212211121122121221121121222211211221221111111111111111111111111", "positions_angstrom": [[8.918, 8.432, 8.592], [2.942, 0.153, 12.423], [9.775, 1.052, 7.358], [7.751, 9.987, 10.336], [10.009, 8.549, 10.804], [5.746, 0.888, 11.471], [4.837, 8.443, 8.19], [1.816, 8.211, 11.985], [6.283, 1.078, 8.805], [0.777, 1.049, 6.77], [5.704, 7.965, 13.267], [5.702, 6.305, 5.761], [0.137, 0.902, 11.578], [5.282, 6.388, 10.186], [7.134, 6.383, 6.633], [2.042, 1.397, 15.498], [3.78, 4.45, 5.506], [2.109, 9.531, 5.646], [1.842, 8.138, 6.487], [5.511, 2.351, 8.16], [5.378, 0.371, 17.175], [2.535, 3.349, 7.46], [4.111, 5.93, 6.157], [8.436, 3.627, 10.655], [6.579, 3.515, 7.937], [1.475, 1.56, 17.0], [0.28, 1.682, 10.199], [1.958, 5.484, 17.233], [8.548, 8.581, 13.718], [8.536, 8.588, 10.128], [4.159, 5.885, 7.781], [8.142, 3.76, 7.659], [2.794, 3.078, 9.029], [1.098, 4.534, 11.185], [2.751, 3.862, 13.837], [0.31, 7.604, 11.842], [8.94, 2.442, 7.058], [2.239, 0.499, 6.344], [9.228, 8.556, 7.001], [8.087, 7.658, 6.231], [5.133, 6.892, 8.624], [8.111, 5.044, 6.634], [3.501, 2.99, 6.195], [4.367, 2.756, 9.228], [4.866, 2.257, 6.685], [10.261, 3.38, 10.839], [2.849, 6.98, 5.838], [7.468, 4.756, 11.304], [3.508, 9.333, 8.519], [3.264, 0.193, 7.625], [6.653, 6.576, 8.176], [2.259, 8.384, 8.056], [7.702, 7.3, 10.661], [0.461, 6.022, 11.304], [1.664, 4.05, 12.596], [3.106, 9.24, 11.743], [0.204, 7.961, 6.544], [2.17, 4.331, 9.961], [7.93, 2.116, 10.739], [6.024, 6.463, 12.659], [4.46, 8.572, 12.42], [3.997, 3.043, 13.332], [8.663, 4.085, 9.17], [6.864, 0.851, 10.375], [3.384, 9.443, 10.12], [9.421, 2.319, 13.665], [6.618, 6.21, 11.171], [1.771, 1.915, 9.621], [9.793, 7.654, 13.136], [9.102, 10.183, 6.749], [2.8, 1.732, 5.413], [9.939, 0.973, 8.978], [10.402, 8.002, 24.16], [2.368, 7.866, 15.832], [8.57, 2.555, 20.516], [6.902, 2.755, 24.163], [1.61, 2.574, 20.606], [1.655, 4.048, 24.535], [3.402, 1.279, 22.773], [5.041, 10.416, 20.875], [10.4, 9.254, 22.577], [3.402, 2.753, 24.161], [5.103, 1.14, 19.192], [10.36, 8.955, 20.377], [3.032, 5.331, 14.508], [8.919, 6.176, 18.897], [8.652, 1.609, 24.587], [3.402, 6.53, 22.775], [6.903, 6.529, 22.775], [8.65, 9.298, 24.535], [8.652, 5.417, 23.062], [8.717, 10.353, 20.944], [10.403, 6.532, 22.771], [1.651, 1.607, 24.585], [1.641, 1.161, 19.062], [6.765, 5.256, 18.855], [3.327, 10.264, 18.755], [10.362, 3.636, 20.493], [3.402, 8.004, 24.162], [5.152, 1.607, 24.586], [0.189, 4.946, 18.999], [1.639, 7.873, 20.753], [10.401, 1.281, 22.774], [3.43, 2.297, 18.922], [6.968, 10.458, 19.091], [5.153, 6.857, 24.587], [5.026, 6.446, 19.128], [6.901, 9.253, 22.578], [10.401, 4.004, 22.58], [7.135, 8.698, 12.908], [6.98, 9.121, 20.536], [8.66, 1.147, 19.003], [6.903, 8.002, 24.162], [0.927, 0.738, 14.477], [1.711, 5.125, 20.973], [5.148, 4.048, 24.535], [8.648, 4.049, 24.537], [10.333, 10.383, 18.93], [6.902, 1.28, 22.775], [5.172, 2.606, 20.758], [8.654, 6.857, 24.587], [5.152, 0.167, 23.062], [8.48, 7.835, 20.266], [1.678, 10.392, 20.817], [3.402, 4.004, 22.577], [3.422, 3.675, 20.495], [6.826, 3.825, 20.449], [1.651, 0.168, 23.06], [5.222, 5.188, 20.944], [5.152, 5.418, 23.063], [5.151, 9.298, 24.535], [8.65, 0.168, 23.062], [6.902, 4.002, 22.579], [5.308, 7.923, 20.426], [3.334, 9.04, 20.402], [1.65, 9.298, 24.533], [8.075, 1.441, 16.932], [8.687, 5.112, 20.766], [3.402, 9.252, 22.578], [10.402, 2.753, 24.163], [1.743, 6.351, 19.322], [1.651, 5.418, 23.063], [1.651, 6.857, 24.587], [8.979, 4.708, 17.291], [7.092, 3.929, 17.075], [0.031, 7.453, 18.878], [3.532, 5.094, 19.085], [4.02, 9.144, 16.442], [5.911, 2.686, 15.807], [10.373, 2.44, 18.722], [6.309, 0.389, 14.612], [6.613, 5.718, 15.904], [4.633, 1.08, 13.231], [7.904, 7.35, 17.578], [3.296, 7.622, 18.869], [1.962, 6.212, 15.653], [6.838, 7.305, 16.247], [9.085, 10.118, 13.708], [0.409, 3.918, 16.995], [3.369, 0.51, 15.313], [1.988, 3.018, 15.062], [10.146, 0.944, 13.341], [8.103, 8.021, 15.156], [0.445, 5.72, 15.25], [6.502, 1.145, 16.084], [5.413, 7.651, 17.389], [5.408, 8.099, 14.873], [6.655, 2.587, 18.759]]}, "structure_after_r2SCAN": {"cell_angstrom": [10.5, 10.5, 30.0], "elements": "O O Si O O O O O O O Si O O O Si Si O O Si Si O O Si Si O O Si O Si Si O Si Si Si Si Si O Si Si O Si O Si O O O O O Si O O O O O O Si O O O O O O O Si O O Si O O O O O Hf O O Hf O O O O O Hf Hf Hf O Hf O O O O Hf O O O Hf O O Hf Hf O O O O O O O Hf O O O Hf Hf Hf O O O O O O O O Hf O O O Hf Hf Hf O Hf O Hf O O Hf O O O O Hf Hf Hf O O Lu O O Lu O O O O Lu O O V V O Lu O O V O O V O O O", "tags": "010111010010110100001001011111000111000000000101000011110111110111111000211212212211112222212211112211211212211121122121221121121222211211221221111111111111111111111111", "positions_angstrom": [[8.918, 8.432, 8.592], [3.018, 0.13, 12.402], [9.775, 1.052, 7.358], [7.777, 9.95, 10.314], [10.033, 8.515, 10.791], [5.778, 0.814, 11.428], [4.837, 8.443, 8.19], [1.868, 8.183, 11.953], [6.283, 1.078, 8.805], [0.777, 1.049, 6.77], [5.778, 7.916, 13.197], [5.702, 6.305, 5.761], [0.223, 0.861, 11.538], [5.294, 6.358, 10.17], [7.134, 6.383, 6.633], [2.212, 1.299, 15.328], [3.78, 4.45, 5.506], [2.109, 9.531, 5.646], [1.842, 8.138, 6.487], [5.511, 2.351, 8.16], [5.605, 0.215, 16.944], [2.535, 3.349, 7.46], [4.111, 5.93, 6.157], [8.452, 3.587, 10.644], [6.579, 3.515, 7.937], [1.671, 1.474, 16.826], [0.303, 1.676, 10.178], [2.146, 5.353, 16.994], [8.626, 8.572, 13.644], [8.554, 8.547, 10.129], [4.159, 5.885, 7.781], [8.142, 3.76, 7.659], [2.794, 3.078, 9.029], [1.112, 4.52, 11.143], [2.883, 3.801, 13.666], [0.363, 7.582, 11.817], [8.94, 2.442, 7.058], [2.239, 0.499, 6.344], [9.228, 8.556, 7.001], [8.087, 7.658, 6.231], [5.133, 6.892, 8.624], [8.111, 5.044, 6.634], [3.501, 2.99, 6.195], [4.367, 2.756, 9.228], [4.866, 2.257, 6.685], [10.275, 3.35, 10.811], [2.849, 6.98, 5.838], [7.485, 4.703, 11.301], [3.508, 9.333, 8.519], [3.264, 0.193, 7.625], [6.653, 6.576, 8.176], [2.259, 8.384, 8.056], [7.74, 7.229, 10.614], [0.486, 6.001, 11.282], [1.722, 3.981, 12.508], [3.16, 9.215, 11.729], [0.204, 7.961, 6.544], [2.16, 4.345, 9.904], [7.962, 2.073, 10.711], [6.055, 6.404, 12.619], [4.526, 8.533, 12.367], [4.122, 3.001, 13.132], [8.663, 4.085, 9.17], [6.898, 0.812, 10.345], [3.394, 9.434, 10.109], [9.559, 2.302, 13.611], [6.644, 6.155, 11.136], [1.789, 1.907, 9.601], [9.868, 7.625, 13.118], [9.102, 10.183, 6.749], [2.8, 1.732, 5.413], [9.939, 0.973, 8.978], [10.652, 7.802, 23.901], [2.492, 7.794, 15.659], [8.783, 2.362, 20.283], [7.151, 2.554, 23.904], [1.831, 2.389, 20.368], [1.904, 3.848, 24.276], [3.651, 1.079, 22.514], [5.279, 10.224, 20.612], [10.65, 9.054, 22.318], [3.651, 2.553, 23.902], [5.359, 0.963, 18.948], [10.597, 8.768, 20.125], [3.191, 5.269, 14.315], [9.154, 6.005, 18.674], [8.902, 1.408, 24.328], [3.651, 6.33, 22.516], [7.152, 6.329, 22.516], [8.9, 9.097, 24.276], [8.902, 5.217, 22.803], [8.954, 10.165, 20.679], [10.652, 6.332, 22.512], [1.9, 1.406, 24.326], [1.859, 0.984, 18.851], [6.981, 5.074, 18.612], [3.549, 10.055, 18.479], [10.578, 3.449, 20.249], [3.652, 7.803, 23.903], [5.401, 1.407, 24.327], [0.418, 4.765, 18.76], [1.877, 7.686, 20.504], [10.651, 1.08, 22.515], [3.664, 2.089, 18.706], [7.204, 10.264, 18.841], [5.402, 6.657, 24.328], [5.249, 6.241, 18.919], [7.15, 9.052, 22.319], [10.65, 3.804, 22.321], [7.229, 8.601, 12.816], [7.223, 8.922, 20.282], [8.889, 0.962, 18.754], [7.153, 7.802, 23.903], [1.05, 0.631, 14.378], [1.958, 4.93, 20.717], [5.397, 3.848, 24.276], [8.898, 3.849, 24.278], [10.58, 10.2, 18.688], [7.152, 1.08, 22.516], [5.426, 2.415, 20.5], [8.904, 6.656, 24.328], [5.401, -0.033, 22.803], [8.731, 7.642, 20.052], [1.931, 10.202, 20.569], [3.651, 3.803, 22.318], [3.654, 3.483, 20.246], [7.066, 3.626, 20.192], [1.9, -0.033, 22.8], [5.446, 4.99, 20.689], [5.401, 5.217, 22.804], [5.401, 9.097, 24.276], [8.9, -0.032, 22.803], [7.151, 3.802, 22.32], [5.545, 7.73, 20.195], [3.576, 8.846, 20.157], [1.899, 9.098, 24.274], [8.333, 1.22, 16.664], [8.921, 4.921, 20.515], [3.652, 9.052, 22.319], [10.652, 2.553, 23.904], [1.969, 6.169, 19.077], [1.9, 5.218, 22.804], [1.9, 6.657, 24.328], [9.192, 4.537, 17.051], [7.287, 3.831, 16.798], [0.262, 7.275, 18.63], [3.756, 4.89, 18.825], [4.153, 9.004, 16.39], [6.14, 2.537, 15.56], [10.572, 2.261, 18.508], [6.545, 0.24, 14.403], [6.877, 5.65, 15.646], [4.746, 1.022, 13.215], [8.096, 7.203, 17.441], [3.527, 7.432, 18.628], [2.106, 6.142, 15.446], [7.019, 7.222, 16.113], [9.15, 10.112, 13.568], [0.622, 3.75, 16.779], [3.549, 0.434, 15.178], [2.162, 2.921, 14.894], [10.249, 0.905, 13.278], [8.226, 8.126, 15.126], [0.6, 5.654, 15.022], [6.746, 0.99, 15.865], [5.613, 7.506, 17.241], [5.526, 8.031, 14.796], [6.912, 2.406, 18.485]]}, "run_times": ["melt and quench of 2 cells with the learned potential PET-MAD, 64 runs (168 atoms): 2,407 to 5,410 s each on 4 vCPUs (AMD EPYC, Intel Xeon).", "r²SCAN relaxation, 128 runs (168 atoms): 108 to 1,601 s each on 16 vCPUs (AMD EPYC, Intel Xeon).", "HSE06 single point, 4 runs (168 atoms): 664 to 1,218 s each on 16 vCPUs (AMD EPYC, Intel Xeon)."]}